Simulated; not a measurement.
{"series": "Knocking Si, kicked with any ligands of its own, off a rearranged form of amorphous Si₃N₄ with NH₂ and NH, along the normal, after a modification (added HF)", "what_changes": "the coverage, and with it the site", "about": "These values are gathered from the members' own records, and the series may have further members that aren't given here. A pair of members is compared in the methods that have both. The methods disagree on it if two put it in opposite orders, each by more than any stated margin, and it's otherwise too close to tell if one is within that margin. Signs are counted likewise. A percentage is null where the mean size is within the margin. Agreement between methods doesn't show that they're right.", "quantities": [{"quantity": "the least kick that takes it off, in eV", "methods_and_checks": ["Molecular dynamics in r²SCAN in VASP, on few k-points, with each threshold found to within 3%. Where surfaces are compared, each has one site, chosen for its few bonds to the host, and beside a foreign atom if any is. It needn't be the easiest site. A group's atoms all get the same velocity, and the threshold for a recoil of just one of them could be quite different. A sample was searched again in other functionals. Three thresholds in r²SCAN were checked against electron-beam damage. A threshold's largest part is the energy to free an atom, which was checked by 24 elements' cohesive energies, without zero-point or spin–orbit terms. In r²SCAN those are a mean of 0.36 eV (6%) off, and the differences between elements 0.51 eV (25%), of which 94% have the right sign. The three thresholds meet the marks that were set beforehand, and those differences miss theirs, of 20%. Neither check has a surface of this sort, so it's unchecked."], "members": [{"member": "none: Si(NH₂) from atom 68, with 3 bonds to N", "note": "Si(NH)(NH₂) leaves.", "r²SCAN": 14.8}, {"member": "1 in the cell, or 0.9 per nm²: SiF from atom 73, with 3 bonds to N", "note": "SiF(NH)₂ leaves. After a weaker kick it comes back while moving fast sideways, and might then bounce off.", "r²SCAN": 16.7}, {"member": "4 in the cell, or 3.4 per nm²: SiF(NH₂) from atom 88, with 2 bonds to N", "r²SCAN": 14.2}, {"member": "6 in the cell, or 5.2 per nm²: SiF(NH₂)₂ from atom 73, with 1 bond to N", "r²SCAN": 11.0}, {"member": "8 in the cell, or 6.9 per nm²: SiF₂(NH₂)(NH₃) from atom 102, with 1 bond to N", "note": "SiF₂(NH₂)₂(NH₃) leaves. Its own record lists doubts.", "r²SCAN": 7.77}]}, {"quantity": "the frozen removal energy, in eV", "methods_and_checks": ["In VASP, on few k-points. The energy to take the kicked atoms far away with every atom frozen, theirs and the slab's, as single points on the r²SCAN structure. The slab and the free atoms are each neutral, and each the lowest that a few starting spins led to. The other methods start from r²SCAN's electronic states, and only rVV10 has long-range dispersion. Nothing relaxes, so it's more than a desorption energy. It can't be measured."], "members": [{"member": "none: Si(NH₂) from atom 68, with 3 bonds to N", "r²SCAN": 12.22, "r²SCAN+rVV10": 12.45, "PBEsol": 12.49, "RPBE": 11.15, "HSE06": 12.44}, {"member": "1 in the cell, or 0.9 per nm²: SiF from atom 73, with 3 bonds to N", "r²SCAN": 12.66, "r²SCAN+rVV10": 12.87, "PBEsol": 13.04, "RPBE": 11.56, "HSE06": 12.82}, {"member": "4 in the cell, or 3.4 per nm²: SiF(NH₂) from atom 88, with 2 bonds to N", "r²SCAN": 8.57, "r²SCAN+rVV10": 8.89, "PBEsol": 8.62, "RPBE": 7.21, "HSE06": 8.52}, {"member": "6 in the cell, or 5.2 per nm²: SiF(NH₂)₂ from atom 73, with 1 bond to N", "r²SCAN": 5.51, "r²SCAN+rVV10": 5.81, "PBEsol": 5.67, "RPBE": 4.66, "HSE06": 5.43}, {"member": "8 in the cell, or 6.9 per nm²: SiF₂(NH₂)(NH₃) from atom 102, with 1 bond to N", "note": "Its own record lists doubts.", "r²SCAN": 5.8, "r²SCAN+rVV10": 6.12, "PBEsol": 5.95, "RPBE": 4.9, "HSE06": 5.67}], "agreement": {"margin": 0.1, "all methods": {"on_each_member's_sign": {"agree": 5, "disagree": 0}, "on_each_pair's_order": {"agree": 10, "disagree": 0}}, "r²SCAN+rVV10 against r²SCAN": {"on_each_member's_sign": {"agree": 5, "disagree": 0}, "on_each_pair's_order": {"agree": 10, "disagree": 0}, "mean_difference": 0.276, "mean_absolute_difference_as_percent_of_the_mean_size": 3.1, "mean_absolute_difference_in_changes_between_members_as_percent_of_their_mean_size": 1.5}, "PBEsol against r²SCAN": {"on_each_member's_sign": {"agree": 5, "disagree": 0}, "on_each_pair's_order": {"agree": 10, "disagree": 0}, "mean_difference": 0.202, "mean_absolute_difference_as_percent_of_the_mean_size": 2.3, "mean_absolute_difference_in_changes_between_members_as_percent_of_their_mean_size": 3.8}, "RPBE against r²SCAN": {"on_each_member's_sign": {"agree": 5, "disagree": 0}, "on_each_pair's_order": {"agree": 10, "disagree": 0}, "mean_difference": -1.06, "mean_absolute_difference_as_percent_of_the_mean_size": 11.8, "mean_absolute_difference_in_changes_between_members_as_percent_of_their_mean_size": 5.9}, "HSE06 against r²SCAN": {"on_each_member's_sign": {"agree": 5, "disagree": 0}, "on_each_pair's_order": {"agree": 10, "disagree": 0}, "mean_difference": 0.024, "mean_absolute_difference_as_percent_of_the_mean_size": 1.4, "mean_absolute_difference_in_changes_between_members_as_percent_of_their_mean_size": 4.5}}}]}